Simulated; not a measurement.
{"formula": "Ti6Fe5Co", "space_group": "Cmmm", "property": "electric field gradients and quadrupole couplings", "method": {"name": "r²SCAN", "program": "dft", "known_error": "In our tests on 74 crystals, none a known magnet or with a U, 83 quadrupole couplings lay typically 10% from the measured ones, but small ones can be far off, and in four salts with nearly degenerate d orbitals Fe's Mössbauer splittings were mostly 1.6 to 3 times too large."}, "notes": ["The gradients are for atoms at rest. Vzz is the tensor's principal value of largest size. A coupling is the size of eQVzz/h, for the isotope's tabulated quadrupole moment Q (Stone, IAEA, INDC(NDS)-0833, 2021). A site's number counts its element's sites in the structure's order.", "The gradients are those of the magnetic state, whose order, uneven filling of the orbitals or slight distortion can give a site a gradient or an asymmetry that the structure's symmetry forbids. Where it makes a site's atoms differ, the largest is given. An NQR line leaves out the hyperfine field of that order, which would split it.", "The remaining notes are on the crystal's structure and ground state.", "r²SCAN puts the magnetic metals Cr, Fe and Co too low in energy beside many of their compounds, so one that has been made can seem unstable, most of all where that element is among its competing phases.", "r²SCAN can give a metal moments that are too large, or that the real one lacks, and can choose the wrong order."], "caution": "Some of these results are doubtful; see the notes after them.", "structure": {"cell": {"a": 4.181, "b": 12.543, "c": 5.897}, "sites": [["Ti", "4k", 0, 0, 0.2486], ["Ti", "8n", 0, 0.3326, 0.2499], ["Fe", "2b", 0.5, 0, 0], ["Fe", "4i", 0, 0.1667, 0], ["Fe", "4j", 0, 0.1663, 0.5], ["Co", "2c", 0.5, 0, 0.5]], "relaxed_in": "r²SCAN", "starting_structure": "a calculated one from the Alexandria database"}, "values": {"sites": {"Ti1": {"Vzz_1e21_V_per_m2": 0.38, "asymmetry": 0.8, "isotope": "49Ti", "quadrupole_coupling_size_MHz": 2.29, "highest_NQR_line_MHz": 0.457}, "Ti2": {"Vzz_1e21_V_per_m2": -0.25, "asymmetry": 0.6, "isotope": "49Ti", "quadrupole_coupling_size_MHz": 1.47, "highest_NQR_line_MHz": 0.302}, "Fe1": {"Vzz_1e21_V_per_m2": 0.21, "asymmetry": 0.49}, "Fe2": {"Vzz_1e21_V_per_m2": -0.05, "asymmetry": 0.75}, "Fe3": {"Vzz_1e21_V_per_m2": 0.25, "asymmetry": 0.23}, "Co": {"Vzz_1e21_V_per_m2": 0.33, "asymmetry": 0.43, "Vzz_axis": "along c", "isotope": "59Co", "quadrupole_coupling_size_MHz": 3.3, "highest_NQR_line_MHz": 0.695}}}, "ground_state": {"method": "r²SCAN", "program": "dft", "energy_above_hull_meV_per_atom": 9, "magnetic_order": "ferrimagnetic"}, "notes_on_the_results": {"notes": ["At Co, a coarser mesh of k-points changes the gradient by 13%.", "By Löwdin's projections, Co's d orbitals hold 7.83 electrons, and dxy + dx²−y² − (dxz + dyz)/2 − dz² is 0.00, with z along the axis of Vzz. These counts move charge from anions to cations, so they compare only between sites with like neighbours, and to about 0.03 electron. A positive imbalance makes Vzz more positive, but uneven p orbitals, which aren't counted, often outweigh it.", "At Ti1, Ti2, Fe1, Fe2 and Fe3, a coarser mesh of k-points may change the gradient by up to a quarter, or by 0.04 × 10²¹ V/m² where it is small."]}, "run_times": {"this_property": ["r²SCAN single point with electric field gradients, 2 runs (12 atoms, spin-polarised): 91 s (560 k-points) and 3.0 min (1,200 k-points) on 16 vCPUs (AMD EPYC).", "r²SCAN single point (12 atoms, 576 k-points, spin-polarised): 1.9 min on 16 vCPUs (AMD EPYC).", "Together these used 1.7 vCPU-hours."]}}